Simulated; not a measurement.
{"material": "VPt₂ on 4H-SiC(0001)", "family": "contacts to silicon carbide", "design": {"semiconductor": "4H-SiC", "face": "(0001)", "contact": "VPt2"}, "name": "VPt₂ on 4H-SiC(0001)", "semiconductor": "4H-SiC", "semiconductor_face": "(0001)", "contact": "VPt2", "contact_structure": "relaxed from COD 1538092", "contact_space_group": "Immm", "spin": "none, so any magnetic order is left out", "terminating_element": null, "segregated_element": null, "method": "Periodic cells of alternating semiconductor and contact, each with two interfaces and its own orientation of the contact, which takes the strain. The learned potential PET-MAD chose each cell's endings and arrangement. Our DFT code then relaxed all but the semiconductor's middle in r²SCAN (PAW, 480 eV). A barrier joins r²SCAN's Fermi level to the bulk's HSE06 band edges through the electrostatic potential in that middle, with spin–orbit coupling in the valence edge. It is the named face's, and the interface energy is the mean of that face's and the opposite one's. The interface energy is against the bulk semiconductor and the strained contact, whose strain energy is the learned potential's, at the chemical potentials given, which are in the middle of any range that is left free, and against the pure element for any added atoms. That with no reservoir has each cell at the potentials that favour it least, of those that the two crystals allow. A relaxation has settled once its forces are under 0.12 eV/Å and the next step promises under 0.03 eV, or once they are under 0.35 eV/Å and two steps have gained under 0.03 eV.", "check_against_measurements": {"summary": "This method failed its comparison with measurements on such contacts. Against 8 published barriers of cleanly laid or reacted contacts on bare 6H-SiC, it was 0.39 eV off (root mean square), and 0.18 eV too high on average. Seven more, on oxygen-covered 3C-SiC, were 0.71 eV too low. Over all 15, the difference between two contacts was 0.51 eV off, which is worse than the 0.41 eV of predicting none, and had the right sign in only 12 of 23 pairs that differ by 0.2 eV or more. Most compounds, and interface energies, are unchecked. The calculated gaps are 0.11 to 0.14 eV under the measured ones in Hara's thesis (Kyoto University). So these values are this method's, and aren't known to be a real contact's.", "properties": {}}, "notes": ["on this polar face the barrier is rough, as the potential's slope in the semiconductor's middle is followed in a straight line to the face", "every interface is clean and at 0 K; the search lets the outer 3 to 4 Å of each crystal mix, which for a reactive metal can take up most or all of the contact, as that may be only 11 Å thick", "the search is short and can miss the lowest arrangement, and the barriers have no image lowering or band bending", "the k-mesh is shifted to leave out the zone's centre, so states at a band's very edge aren't sampled; a negative barrier means that the Fermi level lies in the band, and its size is rough", "VASP supplied the band edges' small steps from the k-mesh to the true extrema, and the spin–orbit shift", "the search could add or remove outer atoms, so the element that meets the contact needn't be the one that usually ends this face"], "electron_barrier_eV": 1.79, "hole_barrier_eV": 1.34, "hse06_band_gap_eV": 3.14, "interface_energy_J_per_m2": 1.11, "interface_energy_with_no_reservoir_J_per_m2": 1.95, "values_are": "means over the cells", "cells_without_a_result": 0, "barrier_standard_error_eV": 0.14, "barrier_standard_error_is": "from the 0.27 eV by which such a contact's cells usually scatter", "chemical_potentials_against_the_elements_eV": {"Si": -0.36, "C": -0.36, "V": -0.9, "Pt": -0.45}, "cells": [{"contact_face": "(013)", "contact_strains_percent": [-0.2, -0.3], "area_angstrom2": 57.4, "formula": "C63Pt36Si70V14", "electron_barrier_eV": 1.77, "hole_barrier_eV": 1.37, "interface_energy_J_per_m2": 1.27, "rough_electron_barrier_at_the_opposite_face_eV": 1.21, "k_mesh": [4, 4, 1], "largest_force_eV_per_angstrom": 0.047, "relaxation_settled": true, "thickest_mixed_layer_angstrom": 0.0, "contact_atoms": 50, "contact_atoms_over_3.6_angstrom_from_the_semiconductors": 35, "structure_from_the_learned_potential": {"lattice_angstrom": [[-1.538, 7.991, 0.0], [-6.152, -5.327, 0.0], [1.394, 2.862, 37.772]], "species": ["Pt", "V", "V", "V", "Pt", "Pt", "Pt", "Pt", "Pt", "Pt", "Pt", "Pt", "Pt", "Pt", "Si", "Si", "Si", "Si", "Si", "Si", "Si", "C", "C", "C", "C", "C", "C", "C", "Si", "Si", "Si", "Si", "Si", "Si", "Si", "C", "C", "C", "C", "C", "C", "C", "Si", "Si", "Si", "Si", "Si", "Si", "Si", "C", "C", "C", "C", "C", "C", "C", "Si", "Si", "Si", "Si", "Si", "Si", "Si", "C", "C", "C", "C", "C", "C", "C", "Si", "Si", "Si", "Si", "Si", "Si", "Si", "C", "C", "C", "C", "C", "C", "C", "Si", "Si", "Si", "Si", "Si", "Si", "Si", "C", "C", "C", "C", "C", "C", "C", "Si", "Si", "Si", "Si", "Si", "Si", "Si", "C", "C", "C", "C", "C", "C", "C", "Si", "Si", "Si", "Si", "Si", "Si", "Si", "C", "C", "C", "C", "C", "C", "C", "Si", "Si", "Si", "Si", "Si", "Si", "Si", "C", "C", "C", "C", "C", "C", "C", "Si", "Si", "Si", "Si", "Si", "Si", "Si", "Pt", "Pt", "Pt", "Pt", "Pt", "Pt", "Pt", "V", "V", "Pt", "Pt", "V", "V", "Pt", "Pt", "Pt", "V", "Pt", "Pt", "Pt", "Pt", "V", "V", "V", "Pt", "Pt", "Pt", "Pt", "Pt", "Pt", "V", "V", "V", "Pt", "Pt", "Pt"], "cartesian_positions_angstrom": [[-3.987, 5.683, -16.13], [-0.999, 2.213, -16.094], [-4.975, -1.261, -16.073], [-3.095, 0.352, -16.052], [-5.667, 1.278, -15.968], [-2.087, 7.636, -15.965], [-6.152, 4.082, -15.888], [-1.418, 4.683, -15.758], [-3.459, 2.88, -15.601], [-6.011, -1.987, -13.7], [-1.576, 1.092, -13.659], [-1.641, 6.366, -13.62], [-3.134, -1.817, -13.604], [-4.597, 1.108, -13.575], [-6.211, -0.052, -12.341], [-6.018, -5.105, -12.269], [-3.064, 5.043, -12.271], [-3.075, 0.027, -12.238], [-1.744, 2.942, -12.257], [-4.539, -3.093, -12.238], [-4.569, 2.94, -12.214], [-6.16, -0.011, -10.446], [-3.076, -0.0, -10.391], [-6.156, -5.314, -10.4], [-4.604, -2.696, -10.386], [-3.083, 5.316, -10.39], [-1.545, 2.677, -10.39], [-4.604, 2.67, -10.353], [-4.622, -0.908, -9.8], [-1.532, -0.898, -9.787], [-6.153, 1.772, -9.788], [-6.158, -3.545, -9.76], [-3.072, 1.782, -9.752], [-1.543, 4.444, -9.753], [-4.607, 4.438, -9.716], [-4.617, -0.892, -7.902], [-1.538, -0.89, -7.892], [-6.155, 1.769, -7.894], [-6.157, -3.552, -7.876], [-3.074, 1.772, -7.872], [-1.535, 4.441, -7.872], [-4.612, 4.44, -7.849], [-4.616, 0.883, -7.25], [-3.077, -1.772, -7.242], [-1.539, 6.215, -7.243], [-6.15, -1.777, -7.242], [-1.537, 0.883, -7.24], [-6.155, 3.547, -7.24], [-3.072, 3.549, -7.23], [-1.538, 0.886, -5.35], [-3.073, 3.55, -5.344], [-6.149, -1.776, -5.351], [-1.539, 6.215, -5.352], [-3.076, -1.772, -5.351], [-4.616, 0.886, -5.356], [-6.153, 3.549, -5.35], [-6.152, -3.553, -4.722], [-1.536, 4.439, -4.721], [-4.613, -0.887, -4.722], [-6.152, 1.774, -4.722], [-1.537, -0.888, -4.721], [-3.077, 1.773, -4.722], [-4.614, 4.44, -4.723], [-6.152, -3.552, -2.836], [-1.538, 4.44, -2.836], [-4.614, -0.888, -2.836], [-6.152, 1.776, -2.836], [-1.538, -0.888, -2.836], [-3.076, 1.776, -2.836], [-4.614, 4.44, -2.836], [-4.614, -2.664, -2.205], [-6.152, 0.0, -2.205], [-3.076, 0.0, -2.205], [-4.614, 2.664, -2.205], [0.0, 0.0, -2.205], [-1.538, 2.664, -2.205], [-3.076, 5.327, -2.205], [-4.614, -2.664, -0.312], [-6.152, 0.0, -0.312], [-3.076, 0.0, -0.312], [-4.614, 2.664, -0.312], [0.0, 0.0, -0.312], [-1.538, 2.664, -0.312], [-3.076, 5.327, -0.312], [-6.152, -3.552, 0.312], [-1.538, 4.44, 0.312], [-4.614, -0.888, 0.312], [-6.152, 1.776, 0.312], [-1.538, -0.888, 0.312], [-3.076, 1.776, 0.312], [-4.614, 4.44, 0.312], [-6.152, -3.552, 2.199], [-1.538, 4.44, 2.199], [-4.614, -0.888, 2.199], [-6.152, 1.776, 2.199], [-1.538, -0.888, 2.199], [-3.076, 1.776, 2.199], [-4.614, 4.44, 2.199], [-1.538, 0.888, 2.83], [-3.076, 3.552, 2.83], [-6.152, -1.776, 2.83], [-1.538, 6.215, 2.83], [-3.076, -1.776, 2.83], [-4.614, 0.888, 2.83], [-6.152, 3.552, 2.83], [-1.541, 0.887, 4.73], [-3.077, 3.553, 4.727], [-6.153, -1.773, 4.72], [-1.534, 6.22, 4.725], [-3.074, -1.78, 4.726], [-4.613, 0.89, 4.721], [-6.147, 3.556, 4.725], [-6.151, -3.549, 5.342], [-1.541, 4.444, 5.347], [-4.612, -0.889, 5.34], [-6.146, 1.782, 5.351], [-1.538, -0.893, 5.355], [-3.082, 1.778, 5.356], [-4.61, 4.439, 5.367], [-4.608, -0.886, 7.217], [-6.148, -3.548, 7.219], [-1.539, 4.443, 7.232], [-6.147, 1.786, 7.239], [-3.091, 1.783, 7.25], [-1.54, -0.896, 7.248], [-4.609, 4.443, 7.274], [-6.142, 0.0, 7.84], [-1.535, 2.66, 7.845], [-0.004, 0.007, 7.854], [-3.079, 0.001, 7.87], [-4.62, -2.648, 7.87], [-3.062, 5.322, 7.908], [-4.626, 2.67, 7.918], [-6.133, -0.001, 9.702], [-1.528, 2.647, 9.714], [-0.013, 0.01, 9.733], [-3.074, 0.015, 9.755], [-4.626, -2.626, 9.763], [-3.042, 5.31, 9.858], [-4.652, 2.671, 9.882], [-1.442, 4.39, 10.406], [-6.152, -3.542, 10.416], [-6.23, 1.728, 10.412], [-1.54, -0.857, 10.424], [-3.053, 1.786, 10.428], [-4.609, -0.843, 10.467], [-4.644, 4.493, 10.463], [-6.623, -1.437, 12.578], [-6.878, 1.26, 12.634], [-3.742, -2.548, 12.659], [-2.558, 2.164, 12.687], [-4.411, 0.173, 12.693], [-5.956, -4.096, 12.736], [-1.792, -0.654, 12.756], [-4.945, 2.877, 12.977], [-2.82, 4.791, 12.986], [-4.409, 4.41, 15.04], [-6.508, 2.703, 15.048], [-3.398, -0.974, 15.026], [-5.388, -2.684, 15.022], [-2.377, 6.225, 15.07], [-1.805, 3.461, 15.057], [-3.887, 1.667, 15.085], [-1.336, 0.833, 15.074], [-5.913, -0.106, 15.099], [-2.812, 0.48, 17.23], [-4.855, -1.292, 17.241], [-0.752, 2.267, 17.217], [-1.246, 4.918, 17.336], [-3.289, 3.13, 17.329], [-5.38, 1.325, 17.346], [-5.838, 3.989, 17.367], [-1.746, 7.551, 17.421], [-3.784, 5.766, 17.389], [-4.808, 2.774, 19.523], [-6.902, 1.041, 19.619], [-2.751, 4.561, 19.567], [-1.77, -0.846, 19.599], [-3.754, -2.549, 19.602], [-5.729, -4.28, 19.555], [-6.296, -1.685, 19.566], [-2.164, 1.835, 19.535], [-4.243, 0.085, 19.592]]}, "structure_relaxed_in_r2scan": {"lattice_angstrom": [[-1.538, 7.991, 0.0], [-6.152, -5.327, 0.0], [1.33, 2.858, 37.747]], "species": ["Pt", "V", "V", "V", "Pt", "Pt", "Pt", "Pt", "Pt", "Pt", "Pt", "Pt", "Pt", "Pt", "Si", "Si", "Si", "Si", "Si", "Si", "Si", "C", "C", "C", "C", "C", "C", "C", "Si", "Si", "Si", "Si", "Si", "Si", "Si", "C", "C", "C", "C", "C", "C", "C", "Si", "Si", "Si", "Si", "Si", "Si", "Si", "C", "C", "C", "C", "C", "C", "C", "Si", "Si", "Si", "Si", "Si", "Si", "Si", "C", "C", "C", "C", "C", "C", "C", "Si", "Si", "Si", "Si", "Si", "Si", "Si", "C", "C", "C", "C", "C", "C", "C", "Si", "Si", "Si", "Si", "Si", "Si", "Si", "C", "C", "C", "C", "C", "C", "C", "Si", "Si", "Si", "Si", "Si", "Si", "Si", "C", "C", "C", "C", "C", "C", "C", "Si", "Si", "Si", "Si", "Si", "Si", "Si", "C", "C", "C", "C", "C", "C", "C", "Si", "Si", "Si", "Si", "Si", "Si", "Si", "C", "C", "C", "C", "C", "C", "C", "Si", "Si", "Si", "Si", "Si", "Si", "Si", "Pt", "Pt", "Pt", "Pt", "Pt", "Pt", "Pt", "V", "V", "Pt", "Pt", "V", "V", "Pt", "Pt", "Pt", "V", "Pt", "Pt", "Pt", "Pt", "V", "V", "V", "Pt", "Pt", "Pt", "Pt", "Pt", "Pt", "V", "V", "V", "Pt", "Pt", "Pt"], "cartesian_positions_angstrom": [[-3.896, 5.656, -16.136], [-0.913, 2.244, -16.082], [-4.93, -1.191, -16.064], [-2.996, 0.38, -16.049], [-5.59, 1.375, -15.98], [-2.01, 7.66, -15.97], [-6.088, 4.115, -15.905], [-1.358, 4.734, -15.768], [-3.335, 2.89, -15.461], [-5.938, -1.956, -13.766], [-1.586, 1.193, -13.659], [-1.686, 6.363, -13.617], [-3.113, -1.872, -13.61], [-4.606, 1.082, -13.564], [-6.242, -0.043, -12.34], [-6.082, -5.109, -12.277], [-3.064, 5.017, -12.244], [-3.054, 0.002, -12.282], [-1.673, 2.997, -12.238], [-4.544, -3.096, -12.242], [-4.644, 2.914, -12.211], [-6.173, -0.012, -10.434], [-3.077, -0.008, -10.417], [-6.168, -5.316, -10.397], [-4.612, -2.705, -10.386], [-3.092, 5.304, -10.367], [-1.545, 2.684, -10.373], [-4.616, 2.666, -10.347], [-4.626, -0.908, -9.814], [-1.544, -0.903, -9.79], [-6.165, 1.768, -9.784], [-6.167, -3.55, -9.751], [-3.077, 1.774, -9.767], [-1.548, 4.444, -9.731], [-4.617, 4.432, -9.709], [-4.622, -0.894, -7.907], [-1.545, -0.891, -7.89], [-6.165, 1.769, -7.888], [-6.162, -3.552, -7.868], [-3.08, 1.769, -7.879], [-1.541, 4.442, -7.856], [-4.62, 4.437, -7.843], [-4.623, 0.881, -7.256], [-3.084, -1.773, -7.244], [-1.548, 6.216, -7.239], [-6.154, -1.776, -7.241], [-1.545, 0.882, -7.243], [-6.162, 3.545, -7.237], [-3.079, 3.546, -7.232], [-1.542, 0.885, -5.35], [-3.077, 3.547, -5.345], [-6.151, -1.777, -5.349], [-1.544, 6.216, -5.348], [-3.08, -1.773, -5.351], [-4.619, 0.885, -5.358], [-6.157, 3.547, -5.347], [-6.155, -3.554, -4.722], [-1.539, 4.438, -4.722], [-4.616, -0.888, -4.722], [-6.155, 1.773, -4.722], [-1.542, -0.888, -4.721], [-3.08, 1.772, -4.723], [-4.617, 4.439, -4.724], [-6.152, -3.552, -2.836], [-1.538, 4.44, -2.836], [-4.614, -0.888, -2.836], [-6.152, 1.776, -2.836], [-1.538, -0.888, -2.836], [-3.076, 1.776, -2.836], [-4.614, 4.44, -2.836], [-4.614, -2.664, -2.205], [-6.152, 0.0, -2.205], [-3.076, 0.0, -2.205], [-4.614, 2.664, -2.205], [0.0, 0.0, -2.205], [-1.538, 2.664, -2.205], [-3.076, 5.327, -2.205], [-4.614, -2.664, -0.312], [-6.152, 0.0, -0.312], [-3.076, 0.0, -0.312], [-4.614, 2.664, -0.312], [0.0, 0.0, -0.312], [-1.538, 2.664, -0.312], [-3.076, 5.327, -0.312], [-6.152, -3.552, 0.312], [-1.538, 4.44, 0.312], [-4.614, -0.888, 0.312], [-6.152, 1.776, 0.312], [-1.538, -0.888, 0.312], [-3.076, 1.776, 0.312], [-4.614, 4.44, 0.312], [-6.152, -3.552, 2.199], [-1.538, 4.44, 2.199], [-4.614, -0.888, 2.199], [-6.152, 1.776, 2.199], [-1.538, -0.888, 2.199], [-3.076, 1.776, 2.199], [-4.614, 4.44, 2.199], [-1.538, 0.888, 2.83], [-3.076, 3.552, 2.83], [-6.152, -1.776, 2.83], [-1.538, 6.215, 2.83], [-3.076, -1.776, 2.83], [-4.614, 0.888, 2.83], [-6.152, 3.552, 2.83], [-1.546, 0.889, 4.728], [-3.08, 3.554, 4.725], [-6.156, -1.772, 4.718], [-1.539, 6.222, 4.724], [-3.077, -1.778, 4.724], [-4.618, 0.892, 4.719], [-6.15, 3.557, 4.722], [-6.154, -3.549, 5.339], [-1.543, 4.445, 5.346], [-4.614, -0.886, 5.339], [-6.151, 1.785, 5.35], [-1.543, -0.89, 5.356], [-3.088, 1.781, 5.356], [-4.613, 4.44, 5.364], [-4.613, -0.881, 7.213], [-6.154, -3.548, 7.212], [-1.543, 4.445, 7.228], [-6.155, 1.79, 7.239], [-3.098, 1.787, 7.25], [-1.548, -0.892, 7.247], [-4.616, 4.444, 7.272], [-6.147, 0.005, 7.837], [-1.538, 2.662, 7.842], [-0.013, 0.011, 7.858], [-3.087, 0.007, 7.87], [-4.63, -2.645, 7.86], [-3.068, 5.324, 7.905], [-4.635, 2.674, 7.92], [-6.137, 0.009, 9.698], [-1.536, 2.654, 9.708], [-0.025, 0.016, 9.733], [-3.086, 0.021, 9.757], [-4.646, -2.621, 9.743], [-3.053, 5.322, 9.85], [-4.658, 2.684, 9.898], [-1.45, 4.4, 10.386], [-6.16, -3.54, 10.414], [-6.246, 1.736, 10.418], [-1.553, -0.849, 10.429], [-3.056, 1.797, 10.421], [-4.622, -0.848, 10.445], [-4.664, 4.517, 10.453], [-6.649, -1.489, 12.542], [-6.87, 1.21, 12.652], [-3.668, -2.6, 12.663], [-2.559, 2.114, 12.697], [-4.409, 0.112, 12.707], [-5.918, -4.093, 12.748], [-1.762, -0.677, 12.789], [-4.95, 2.836, 12.969], [-2.795, 4.786, 12.99], [-4.38, 4.372, 15.018], [-6.476, 2.684, 15.019], [-3.352, -0.995, 15.012], [-5.355, -2.707, 15.039], [-2.327, 6.167, 15.057], [-1.778, 3.436, 15.046], [-3.88, 1.629, 15.084], [-1.292, 0.809, 15.11], [-5.897, -0.124, 15.112], [-2.758, 0.456, 17.232], [-4.815, -1.315, 17.228], [-0.727, 2.252, 17.23], [-1.205, 4.882, 17.352], [-3.276, 3.098, 17.34], [-5.321, 1.308, 17.371], [-5.812, 3.963, 17.348], [-1.698, 7.5, 17.379], [-3.757, 5.734, 17.369], [-4.806, 2.803, 19.548], [-6.889, 1.047, 19.636], [-2.733, 4.579, 19.564], [-1.756, -0.803, 19.535], [-3.73, -2.533, 19.572], [-5.742, -4.263, 19.533], [-6.277, -1.67, 19.545], [-2.168, 1.861, 19.537], [-4.22, 0.106, 19.563]]}}, {"contact_face": "(001)", "contact_strains_percent": [1.3, -2.1], "area_angstrom2": 41.0, "formula": "C45Pt30Si51V12", "electron_barrier_eV": 1.71, "hole_barrier_eV": 1.43, "interface_energy_J_per_m2": 1.17, "rough_electron_barrier_at_the_opposite_face_eV": 0.98, "k_mesh": [6, 4, 1], "largest_force_eV_per_angstrom": 0.069, "relaxation_settled": true, "thickest_mixed_layer_angstrom": 0.0, "contact_atoms": 42, "contact_atoms_over_3.6_angstrom_from_the_semiconductors": 30, "structure_from_the_learned_potential": {"lattice_angstrom": [[0.0, 5.327, 0.0], [-7.689, -2.664, 0.0], [1.952, -0.701, 40.113]], "species": ["V", "V", "V", "V", "Pt", "Pt", "Pt", "Pt", "Pt", "Pt", "Pt", "Pt", "Pt", "Si", "Si", "Si", "Si", "Si", "C", "C", "C", "C", "C", "Si", "Si", "Si", "Si", "Si", "C", "C", "C", "C", "C", "Si", "Si", "Si", "Si", "Si", "C", "C", "C", "C", "C", "Si", "Si", "Si", "Si", "Si", "C", "C", "C", "C", "C", "Si", "Si", "Si", "Si", "Si", "C", "C", "C", "C", "C", "Si", "Si", "Si", "Si", "Si", "C", "C", "C", "C", "C", "Si", "Si", "Si", "Si", "Si", "C", "C", "C", "C", "C", "Si", "Si", "Si", "Si", "Si", "C", "C", "C", "C", "C", "Si", "Si", "Si", "Si", "Si", "C", "C", "C", "C", "C", "Si", "Si", "Si", "Si", "Si", "Si", "Pt", "Pt", "Pt", "Pt", "Pt", "V", "V", "V", "V", "Pt", "Pt", "Pt", "Pt", "Pt", "Pt", "Pt", "Pt", "V", "V", "V", "V", "Pt", "Pt", "Pt", "Pt", "Pt", "Pt", "Pt", "Pt"], "cartesian_positions_angstrom": [[-5.776, 0.889, -17.226], [-1.917, 3.552, -17.231], [-1.936, 0.891, -17.132], [-5.758, -1.775, -17.128], [-0.006, 4.932, -15.921], [-3.85, -0.486, -15.839], [-3.84, 2.178, -15.84], [-0.004, 2.262, -15.798], [-5.939, -1.84, -13.984], [-1.754, 0.828, -13.979], [-2.87, 3.438, -13.585], [-4.826, 0.772, -13.586], [-7.692, 1.202, -13.547], [-4.567, 2.626, -12.291], [-3.125, -0.035, -12.292], [-7.689, -2.266, -12.248], [-1.293, 2.477, -12.22], [-6.399, -0.189, -12.221], [-4.618, 2.662, -10.425], [-3.075, -0.001, -10.425], [-7.691, -2.64, -10.377], [-1.526, 2.648, -10.363], [-6.166, -0.016, -10.364], [-1.529, 4.437, -9.783], [-6.163, 1.773, -9.783], [-3.072, 1.773, -9.774], [-4.62, -0.891, -9.774], [-7.69, -0.892, -9.69], [-3.08, 1.772, -7.891], [-1.54, 4.44, -7.892], [-4.611, -0.893, -7.891], [-6.151, 1.776, -7.892], [-7.69, -0.889, -7.835], [-4.616, 0.885, -7.247], [-3.074, 3.549, -7.247], [-7.69, 0.893, -7.234], [-1.544, 0.883, -7.232], [-6.147, -1.781, -7.232], [-1.542, 0.886, -5.349], [-6.148, -1.777, -5.349], [-7.69, 0.893, -5.349], [-3.075, 3.549, -5.357], [-4.615, 0.886, -5.357], [-7.69, -0.888, -4.722], [-4.612, -0.889, -4.721], [-6.15, 1.775, -4.719], [-1.539, 4.439, -4.719], [-3.078, 1.774, -4.722], [-7.69, -0.888, -2.836], [-4.614, -0.888, -2.836], [-6.152, 1.776, -2.836], [-1.538, 4.44, -2.836], [-3.076, 1.776, -2.836], [-6.152, 0.0, -2.205], [-3.076, 0.0, -2.205], [-4.614, 2.664, -2.205], [0.0, 0.0, -2.205], [-1.538, 2.664, -2.205], [-6.152, 0.0, -0.312], [-3.076, 0.0, -0.312], [-4.614, 2.664, -0.312], [0.0, 0.0, -0.312], [-1.538, 2.664, -0.312], [-7.69, -0.888, 0.312], [-4.614, -0.888, 0.312], [-6.152, 1.776, 0.312], [-1.538, 4.44, 0.312], [-3.076, 1.776, 0.312], [-7.69, -0.888, 2.199], [-4.614, -0.888, 2.199], [-6.152, 1.776, 2.199], [-1.538, 4.44, 2.199], [-3.076, 1.776, 2.199], [-1.538, 0.888, 2.83], [-6.152, -1.776, 2.83], [-7.69, 0.888, 2.83], [-3.076, 3.552, 2.83], [-4.614, 0.888, 2.83], [-1.539, 0.891, 4.725], [-6.15, -1.773, 4.725], [-7.689, 0.892, 4.727], [-3.075, 3.55, 4.726], [-4.614, 0.886, 4.726], [-7.689, -0.886, 5.348], [-4.61, -0.89, 5.353], [-6.148, 1.78, 5.349], [-1.54, 4.444, 5.349], [-3.079, 1.774, 5.353], [-4.605, -0.891, 7.243], [-3.082, 1.772, 7.244], [-7.689, -0.887, 7.236], [-6.144, 1.781, 7.237], [-1.544, 4.445, 7.238], [-6.141, 0.004, 7.852], [-1.547, 2.668, 7.853], [-7.689, 2.656, 7.862], [-4.61, 2.665, 7.892], [-3.078, 0.002, 7.893], [-6.136, 0.004, 9.732], [-1.554, 2.67, 9.734], [-7.69, 2.647, 9.76], [-4.601, 2.66, 9.807], [-3.09, -0.003, 9.807], [-7.688, -0.871, 10.29], [-6.14, 1.754, 10.44], [-1.551, 4.421, 10.445], [-3.058, 1.773, 10.462], [-4.631, -0.891, 10.463], [-7.663, 1.067, 12.513], [-7.677, -1.299, 12.611], [-2.598, 1.718, 12.81], [-5.058, -0.952, 12.815], [-5.474, 1.739, 12.878], [-2.161, 4.409, 12.878], [-3.824, 0.291, 14.653], [-3.822, 2.956, 14.655], [-7.66, 2.632, 14.711], [-7.662, 0.138, 14.798], [-5.734, -1.136, 15.8], [-1.907, 1.532, 15.792], [-5.714, 1.53, 15.843], [-1.925, 4.199, 15.835], [-7.665, 0.204, 17.424], [-3.817, 2.852, 17.398], [-7.666, -2.456, 17.394], [-3.817, 0.188, 17.402], [-1.895, 4.19, 18.77], [-5.74, -1.144, 18.772], [-1.899, 1.523, 18.769], [-5.74, 1.528, 18.763], [-7.663, 0.191, 20.112], [-3.814, 2.856, 20.091], [-7.667, -2.469, 20.092], [-3.82, 0.189, 20.102], [-1.896, 4.188, 21.596], [-5.739, -1.145, 21.613], [-1.899, 1.523, 21.594], [-5.739, 1.527, 21.56]]}, "structure_relaxed_in_r2scan": {"lattice_angstrom": [[0.0, 5.327, 0.0], [-7.689, -2.664, 0.0], [1.939, -0.704, 40.075]], "species": ["V", "V", "V", "V", "Pt", "Pt", "Pt", "Pt", "Pt", "Pt", "Pt", "Pt", "Pt", "Si", "Si", "Si", "Si", "Si", "C", "C", "C", "C", "C", "Si", "Si", "Si", "Si", "Si", "C", "C", "C", "C", "C", "Si", "Si", "Si", "Si", "Si", "C", "C", "C", "C", "C", "Si", "Si", "Si", "Si", "Si", "C", "C", "C", "C", "C", "Si", "Si", "Si", "Si", "Si", "C", "C", "C", "C", "C", "Si", "Si", "Si", "Si", "Si", "C", "C", "C", "C", "C", "Si", "Si", "Si", "Si", "Si", "C", "C", "C", "C", "C", "Si", "Si", "Si", "Si", "Si", "C", "C", "C", "C", "C", "Si", "Si", "Si", "Si", "Si", "C", "C", "C", "C", "C", "Si", "Si", "Si", "Si", "Si", "Si", "Pt", "Pt", "Pt", "Pt", "Pt", "V", "V", "V", "V", "Pt", "Pt", "Pt", "Pt", "Pt", "Pt", "Pt", "Pt", "V", "V", "V", "V", "Pt", "Pt", "Pt", "Pt", "Pt", "Pt", "Pt", "Pt"], "cartesian_positions_angstrom": [[-5.76, 0.909, -17.215], [-1.915, 3.578, -17.23], [-1.926, 0.915, -17.114], [-5.76, -1.746, -17.094], [-0.005, 4.925, -15.914], [-3.824, -0.461, -15.825], [-3.841, 2.204, -15.826], [0.0, 2.247, -15.778], [-5.934, -1.829, -13.99], [-1.745, 0.843, -13.968], [-2.85, 3.437, -13.582], [-4.845, 0.776, -13.586], [-7.692, 1.205, -13.566], [-4.557, 2.633, -12.297], [-3.139, -0.03, -12.297], [-7.689, -2.268, -12.263], [-1.283, 2.489, -12.21], [-6.406, -0.185, -12.216], [-4.618, 2.665, -10.422], [-3.074, 0.002, -10.422], [-7.691, -2.644, -10.385], [-1.522, 2.644, -10.352], [-6.169, -0.02, -10.356], [-1.53, 4.435, -9.786], [-6.162, 1.77, -9.788], [-3.073, 1.775, -9.774], [-4.619, -0.888, -9.774], [-7.69, -0.897, -9.691], [-3.081, 1.772, -7.886], [-1.54, 4.44, -7.889], [-4.611, -0.892, -7.886], [-6.153, 1.776, -7.89], [-7.691, -0.892, -7.831], [-4.618, 0.886, -7.249], [-3.075, 3.549, -7.248], [-7.691, 0.893, -7.238], [-1.545, 0.882, -7.235], [-6.147, -1.782, -7.235], [-1.543, 0.885, -5.346], [-6.148, -1.779, -5.346], [-7.69, 0.891, -5.348], [-3.075, 3.549, -5.354], [-4.616, 0.885, -5.354], [-7.69, -0.889, -4.723], [-4.612, -0.889, -4.722], [-6.151, 1.775, -4.72], [-1.539, 4.438, -4.72], [-3.079, 1.774, -4.722], [-7.69, -0.888, -2.836], [-4.614, -0.888, -2.836], [-6.152, 1.776, -2.836], [-1.538, 4.44, -2.836], [-3.076, 1.776, -2.836], [-6.152, 0.0, -2.205], [-3.076, 0.0, -2.205], [-4.614, 2.664, -2.205], [0.0, 0.0, -2.205], [-1.538, 2.664, -2.205], [-6.152, 0.0, -0.312], [-3.076, 0.0, -0.312], [-4.614, 2.664, -0.312], [0.0, 0.0, -0.312], [-1.538, 2.664, -0.312], [-7.69, -0.888, 0.312], [-4.614, -0.888, 0.312], [-6.152, 1.776, 0.312], [-1.538, 4.44, 0.312], [-3.076, 1.776, 0.312], [-7.69, -0.888, 2.199], [-4.614, -0.888, 2.199], [-6.152, 1.776, 2.199], [-1.538, 4.44, 2.199], [-3.076, 1.776, 2.199], [-1.538, 0.888, 2.83], [-6.152, -1.776, 2.83], [-7.69, 0.888, 2.83], [-3.076, 3.552, 2.83], [-4.614, 0.888, 2.83], [-1.538, 0.884, 4.721], [-6.15, -1.78, 4.721], [-7.689, 0.884, 4.726], [-3.074, 3.546, 4.721], [-4.614, 0.883, 4.721], [-7.689, -0.895, 5.35], [-4.61, -0.894, 5.348], [-6.15, 1.774, 5.351], [-1.538, 4.438, 5.351], [-3.078, 1.769, 5.348], [-4.608, -0.899, 7.232], [-3.077, 1.764, 7.232], [-7.688, -0.9, 7.238], [-6.145, 1.772, 7.24], [-1.542, 4.435, 7.24], [-6.142, -0.008, 7.855], [-1.544, 2.656, 7.857], [-7.688, 2.644, 7.877], [-4.604, 2.658, 7.88], [-3.082, -0.006, 7.88], [-6.139, -0.013, 9.732], [-1.546, 2.652, 9.736], [-7.688, 2.626, 9.789], [-4.589, 2.653, 9.786], [-3.096, -0.011, 9.787], [-7.687, -0.896, 10.316], [-6.109, 1.74, 10.433], [-1.576, 4.405, 10.437], [-3.056, 1.758, 10.442], [-4.629, -0.904, 10.442], [-7.669, 1.228, 12.594], [-7.669, -1.136, 12.648], [-2.606, 1.675, 12.78], [-5.047, -0.98, 12.783], [-5.448, 1.698, 12.826], [-2.199, 4.357, 12.833], [-3.822, 0.289, 14.652], [-3.821, 2.954, 14.647], [-7.672, 2.736, 14.686], [-7.667, 0.199, 14.858], [-5.731, -1.113, 15.797], [-1.914, 1.553, 15.8], [-5.713, 1.556, 15.824], [-1.936, 4.219, 15.827], [-7.668, 0.217, 17.421], [-3.824, 2.88, 17.388], [-7.669, -2.444, 17.378], [-3.823, 0.216, 17.39], [-1.9, 4.21, 18.77], [-5.746, -1.122, 18.784], [-1.905, 1.544, 18.78], [-5.742, 1.553, 18.761], [-7.668, 0.213, 20.102], [-3.819, 2.88, 20.074], [-7.673, -2.45, 20.075], [-3.822, 0.212, 20.084], [-1.904, 4.209, 21.572], [-5.742, -1.124, 21.586], [-1.907, 1.546, 21.563], [-5.74, 1.543, 21.526]]}}, {"contact_face": "(110)", "contact_strains_percent": [0.6, -2.8], "area_angstrom2": 57.4, "formula": "C63Pt36Si70V15", "electron_barrier_eV": 1.82, "hole_barrier_eV": 1.32, "interface_energy_J_per_m2": 1.19, "rough_electron_barrier_at_the_opposite_face_eV": 1.07, "k_mesh": [4, 4, 1], "largest_force_eV_per_angstrom": 0.096, "relaxation_settled": true, "thickest_mixed_layer_angstrom": 0.0, "contact_atoms": 51, "contact_atoms_over_3.6_angstrom_from_the_semiconductors": 36, "structure_from_the_learned_potential": {"lattice_angstrom": [[-1.538, 7.991, 0.0], [-6.152, -5.327, 0.0], [2.977, -1.546, 37.88]], "species": ["V", "V", "V", "Pt", "Pt", "Pt", "Pt", "Pt", "Pt", "V", "Pt", "Pt", "Pt", "Pt", "Pt", "Si", "Si", "Si", "Si", "Si", "Si", "Si", "C", "C", "C", "C", "C", "C", "C", "Si", "Si", "Si", "Si", "Si", "Si", "Si", "C", "C", "C", "C", "C", "C", "C", "Si", "Si", "Si", "Si", "Si", "Si", "Si", "C", "C", "C", "C", "C", "C", "C", "Si", "Si", "Si", "Si", "Si", "Si", "Si", "C", "C", "C", "C", "C", "C", "C", "Si", "Si", "Si", "Si", "Si", "Si", "Si", "C", "C", "C", "C", "C", "C", "C", "Si", "Si", "Si", "Si", "Si", "Si", "Si", "C", "C", "C", "C", "C", "C", "C", "Si", "Si", "Si", "Si", "Si", "Si", "Si", "C", "C", "C", "C", "C", "C", "C", "Si", "Si", "Si", "Si", "Si", "Si", "Si", "C", "C", "C", "C", "C", "C", "C", "Si", "Si", "Si", "Si", "Si", "Si", "Si", "C", "C", "C", "C", "C", "C", "C", "Si", "Si", "Si", "Si", "Si", "Si", "Si", "Pt", "Pt", "Pt", "Pt", "Pt", "Pt", "Pt", "V", "V", "Pt", "Pt", "V", "Pt", "Pt", "Pt", "Pt", "V", "V", "V", "V", "V", "Pt", "Pt", "Pt", "Pt", "Pt", "Pt", "V", "V", "V", "Pt", "Pt", "Pt", "Pt", "Pt", "Pt"], "cartesian_positions_angstrom": [[-4.566, -0.495, -16.254], [-6.142, -5.02, -16.126], [-3.007, 3.925, -16.125], [-2.451, 1.136, -16.125], [-2.108, -1.524, -16.112], [-6.718, -2.198, -16.02], [-5.0, 2.212, -16.028], [-7.116, 0.442, -16.058], [-4.246, -3.182, -16.067], [-4.557, 4.174, -14.024], [-5.86, -3.539, -13.728], [-1.649, 4.575, -13.699], [-6.145, 1.706, -13.642], [-1.651, -0.734, -13.65], [-3.084, 1.773, -13.626], [-1.403, 2.721, -12.341], [-3.342, 5.347, -12.286], [-5.921, -0.19, -12.273], [-6.149, -5.315, -12.249], [-4.427, -2.424, -12.265], [-3.387, -0.121, -12.238], [-4.611, 2.702, -12.18], [-1.523, 2.662, -10.452], [-3.1, 5.332, -10.413], [-7.689, 2.663, -10.396], [-6.14, -0.02, -10.394], [-4.601, -2.66, -10.385], [-3.101, -0.005, -10.377], [-4.616, 2.656, -10.343], [-1.541, 4.44, -9.8], [-6.141, -3.542, -9.778], [-1.555, -0.887, -9.77], [-3.061, 1.769, -9.772], [-6.154, 1.753, -9.756], [-4.62, 4.444, -9.734], [-4.618, -0.896, -9.707], [-1.544, 4.436, -7.904], [-6.152, -3.55, -7.892], [-1.54, -0.89, -7.887], [-3.067, 1.776, -7.887], [-6.155, 1.77, -7.879], [-4.614, 4.439, -7.865], [-4.616, -0.89, -7.847], [-1.541, 6.209, -7.245], [-1.534, 0.886, -7.243], [-3.073, 3.55, -7.241], [-6.155, 3.55, -7.239], [-6.159, -1.776, -7.238], [-4.61, 0.89, -7.234], [-3.074, -1.777, -7.226], [-1.536, 0.887, -5.354], [-3.074, 3.551, -5.352], [-6.155, -1.777, -5.35], [-1.539, 6.212, -5.355], [-3.073, -1.776, -5.344], [-4.612, 0.891, -5.349], [-6.153, 3.551, -5.352], [-6.152, -3.552, -4.72], [-1.539, 4.439, -4.72], [-4.615, -0.888, -4.721], [-6.153, 1.775, -4.722], [-1.536, -0.888, -4.72], [-3.074, 1.776, -4.72], [-4.613, 4.438, -4.721], [-6.152, -3.552, -2.836], [-1.538, 4.44, -2.836], [-4.614, -0.888, -2.836], [-6.152, 1.776, -2.836], [-1.538, -0.888, -2.836], [-3.076, 1.776, -2.836], [-4.614, 4.44, -2.836], [-4.614, -2.664, -2.205], [-6.152, 0.0, -2.205], [-3.076, 0.0, -2.205], [-4.614, 2.664, -2.205], [0.0, 0.0, -2.205], [-1.538, 2.664, -2.205], [-3.076, 5.327, -2.205], [-4.614, -2.664, -0.312], [-6.152, 0.0, -0.312], [-3.076, 0.0, -0.312], [-4.614, 2.664, -0.312], [0.0, 0.0, -0.312], [-1.538, 2.664, -0.312], [-3.076, 5.327, -0.312], [-6.152, -3.552, 0.312], [-1.538, 4.44, 0.312], [-4.614, -0.888, 0.312], [-6.152, 1.776, 0.312], [-1.538, -0.888, 0.312], [-3.076, 1.776, 0.312], [-4.614, 4.44, 0.312], [-6.152, -3.552, 2.199], [-1.538, 4.44, 2.199], [-4.614, -0.888, 2.199], [-6.152, 1.776, 2.199], [-1.538, -0.888, 2.199], [-3.076, 1.776, 2.199], [-4.614, 4.44, 2.199], [-1.538, 0.888, 2.83], [-3.076, 3.552, 2.83], [-6.152, -1.776, 2.83], [-1.538, 6.215, 2.83], [-3.076, -1.776, 2.83], [-4.614, 0.888, 2.83], [-6.152, 3.552, 2.83], [-1.532, 0.891, 4.726], [-3.08, 3.556, 4.725], [-6.15, -1.778, 4.726], [-1.538, 6.216, 4.72], [-3.075, -1.772, 4.726], [-4.614, 0.884, 4.726], [-6.149, 3.554, 4.726], [-6.144, -3.55, 5.362], [-1.538, 4.44, 5.345], [-4.615, -0.894, 5.36], [-6.153, 1.776, 5.346], [-1.535, -0.885, 5.348], [-3.076, 1.776, 5.341], [-4.618, 4.448, 5.359], [-1.536, -0.885, 7.23], [-3.076, 1.777, 7.217], [-6.154, 1.782, 7.228], [-1.535, 4.439, 7.226], [-6.138, -3.55, 7.262], [-4.618, -0.897, 7.258], [-4.62, 4.453, 7.256], [-3.076, 0.003, 7.853], [-3.065, 5.331, 7.863], [-4.611, 2.667, 7.851], [-1.539, 2.66, 7.856], [-1.541, 7.987, 7.878], [-6.157, 0.011, 7.863], [-4.614, -2.662, 7.935], [-4.604, 2.675, 9.725], [-3.085, 0.007, 9.732], [-3.043, 5.323, 9.748], [-1.541, 2.644, 9.734], [-6.161, 0.035, 9.748], [-1.557, 7.974, 9.78], [-4.617, -2.659, 9.934], [-1.506, 4.406, 10.401], [-3.088, 1.778, 10.398], [-1.579, -0.902, 10.411], [-6.128, 1.814, 10.42], [-4.545, 4.423, 10.442], [-4.628, -0.81, 10.44], [-6.207, -3.587, 10.471], [-1.13, 3.77, 12.656], [-5.036, -0.155, 12.675], [-5.793, 2.506, 12.68], [-2.359, -0.904, 12.686], [-3.787, 4.413, 12.687], [-0.446, 1.097, 12.748], [-3.077, 1.785, 12.722], [-4.606, -2.645, 12.946], [-1.572, 6.189, 13.09], [-4.065, -1.215, 15.038], [-5.183, 4.147, 15.042], [-4.587, 1.488, 15.023], [-2.568, 3.269, 15.046], [-6.619, -0.253, 15.098], [-2.045, 0.635, 15.064], [-7.178, 2.341, 15.105], [-6.187, -2.944, 15.149], [-3.076, 5.913, 15.099], [-3.091, -2.358, 17.261], [-6.204, 1.182, 17.386], [-1.561, 2.067, 17.298], [-4.132, 2.918, 17.279], [-5.652, -1.514, 17.338], [-1.052, -0.622, 17.317], [-3.636, 0.333, 17.284], [-5.15, -4.1, 17.342], [-2.093, 4.765, 17.3], [-4.678, -2.65, 19.596], [-1.587, 6.201, 19.537], [-3.089, 1.765, 19.503], [-5.63, 2.628, 19.565], [-1.106, 3.497, 19.551], [-2.595, -0.89, 19.552], [-5.175, 0.025, 19.556], [-0.537, 0.917, 19.568], [-3.675, 4.501, 19.524]]}, "structure_relaxed_in_r2scan": {"lattice_angstrom": [[-1.538, 7.991, 0.0], [-6.152, -5.327, 0.0], [2.988, -1.472, 37.839]], "species": ["V", "V", "V", "Pt", "Pt", "Pt", "Pt", "Pt", "Pt", "V", "Pt", "Pt", "Pt", "Pt", "Pt", "Si", "Si", "Si", "Si", "Si", "Si", "Si", "C", "C", "C", "C", "C", "C", "C", "Si", "Si", "Si", "Si", "Si", "Si", "Si", "C", "C", "C", "C", "C", "C", "C", "Si", "Si", "Si", "Si", "Si", "Si", "Si", "C", "C", "C", "C", "C", "C", "C", "Si", "Si", "Si", "Si", "Si", "Si", "Si", "C", "C", "C", "C", "C", "C", "C", "Si", "Si", "Si", "Si", "Si", "Si", "Si", "C", "C", "C", "C", "C", "C", "C", "Si", "Si", "Si", "Si", "Si", "Si", "Si", "C", "C", "C", "C", "C", "C", "C", "Si", "Si", "Si", "Si", "Si", "Si", "Si", "C", "C", "C", "C", "C", "C", "C", "Si", "Si", "Si", "Si", "Si", "Si", "Si", "C", "C", "C", "C", "C", "C", "C", "Si", "Si", "Si", "Si", "Si", "Si", "Si", "C", "C", "C", "C", "C", "C", "C", "Si", "Si", "Si", "Si", "Si", "Si", "Si", "Pt", "Pt", "Pt", "Pt", "Pt", "Pt", "Pt", "V", "V", "Pt", "Pt", "V", "Pt", "Pt", "Pt", "Pt", "V", "V", "V", "V", "V", "Pt", "Pt", "Pt", "Pt", "Pt", "Pt", "V", "V", "V", "Pt", "Pt", "Pt", "Pt", "Pt", "Pt"], "cartesian_positions_angstrom": [[-4.529, -0.556, -16.225], [-6.084, -5.046, -16.113], [-2.986, 3.868, -16.102], [-2.409, 1.081, -16.079], [-2.008, -1.584, -16.082], [-6.698, -2.262, -16.046], [-4.956, 2.17, -16.042], [-7.047, 0.395, -16.078], [-4.198, -3.221, -16.087], [-4.541, 4.202, -14.042], [-5.831, -3.512, -13.731], [-1.685, 4.566, -13.733], [-6.183, 1.701, -13.647], [-1.703, -0.699, -13.656], [-3.093, 1.805, -13.621], [-1.39, 2.727, -12.355], [-3.325, 5.368, -12.289], [-5.957, -0.18, -12.268], [-6.179, -5.296, -12.272], [-4.433, -2.442, -12.243], [-3.396, -0.072, -12.222], [-4.649, 2.701, -12.197], [-1.524, 2.671, -10.448], [-3.099, 5.342, -10.41], [-7.695, 2.673, -10.402], [-6.144, -0.014, -10.379], [-4.598, -2.649, -10.362], [-3.108, 0.004, -10.36], [-4.624, 2.668, -10.349], [-1.544, 4.444, -9.802], [-6.146, -3.535, -9.782], [-1.558, -0.877, -9.777], [-3.067, 1.782, -9.782], [-6.16, 1.763, -9.768], [-4.618, 4.452, -9.738], [-4.623, -0.886, -9.699], [-1.549, 4.442, -7.898], [-6.157, -3.546, -7.888], [-1.542, -0.884, -7.884], [-3.071, 1.784, -7.886], [-6.16, 1.777, -7.88], [-4.616, 4.444, -7.862], [-4.619, -0.885, -7.837], [-1.544, 6.215, -7.249], [-1.54, 0.892, -7.248], [-3.076, 3.555, -7.243], [-6.159, 3.555, -7.244], [-6.164, -1.773, -7.24], [-4.615, 0.898, -7.24], [-3.076, -1.772, -7.229], [-1.539, 0.888, -5.353], [-3.076, 3.552, -5.35], [-6.158, -1.775, -5.348], [-1.54, 6.215, -5.353], [-3.075, -1.774, -5.342], [-4.614, 0.894, -5.349], [-6.156, 3.554, -5.351], [-6.155, -3.55, -4.722], [-1.541, 4.441, -4.721], [-4.616, -0.886, -4.723], [-6.154, 1.778, -4.723], [-1.537, -0.887, -4.721], [-3.076, 1.777, -4.722], [-4.615, 4.44, -4.722], [-6.152, -3.552, -2.836], [-1.538, 4.44, -2.836], [-4.614, -0.888, -2.836], [-6.152, 1.776, -2.836], [-1.538, -0.888, -2.836], [-3.076, 1.776, -2.836], [-4.614, 4.44, -2.836], [-4.614, -2.664, -2.205], [-6.152, 0.0, -2.205], [-3.076, 0.0, -2.205], [-4.614, 2.664, -2.205], [0.0, 0.0, -2.205], [-1.538, 2.664, -2.205], [-3.076, 5.327, -2.205], [-4.614, -2.664, -0.312], [-6.152, 0.0, -0.312], [-3.076, 0.0, -0.312], [-4.614, 2.664, -0.312], [0.0, 0.0, -0.312], [-1.538, 2.664, -0.312], [-3.076, 5.327, -0.312], [-6.152, -3.552, 0.312], [-1.538, 4.44, 0.312], [-4.614, -0.888, 0.312], [-6.152, 1.776, 0.312], [-1.538, -0.888, 0.312], [-3.076, 1.776, 0.312], [-4.614, 4.44, 0.312], [-6.152, -3.552, 2.199], [-1.538, 4.44, 2.199], [-4.614, -0.888, 2.199], [-6.152, 1.776, 2.199], [-1.538, -0.888, 2.199], [-3.076, 1.776, 2.199], [-4.614, 4.44, 2.199], [-1.538, 0.888, 2.83], [-3.076, 3.552, 2.83], [-6.152, -1.776, 2.83], [-1.538, 6.215, 2.83], [-3.076, -1.776, 2.83], [-4.614, 0.888, 2.83], [-6.152, 3.552, 2.83], [-1.533, 0.89, 4.721], [-3.082, 3.554, 4.721], [-6.152, -1.778, 4.722], [-1.539, 6.215, 4.717], [-3.078, -1.774, 4.722], [-4.617, 0.883, 4.722], [-6.151, 3.554, 4.72], [-6.145, -3.551, 5.36], [-1.539, 4.439, 5.345], [-4.618, -0.895, 5.36], [-6.155, 1.777, 5.346], [-1.538, -0.886, 5.347], [-3.077, 1.775, 5.34], [-4.62, 4.446, 5.358], [-1.541, -0.888, 7.226], [-3.078, 1.773, 7.212], [-6.157, 1.782, 7.225], [-1.537, 4.436, 7.224], [-6.142, -3.554, 7.256], [-4.624, -0.898, 7.256], [-4.622, 4.452, 7.252], [-3.082, -0.0, 7.857], [-3.066, 5.329, 7.864], [-4.612, 2.666, 7.849], [-1.54, 2.655, 7.855], [-1.546, 7.983, 7.88], [-6.162, 0.013, 7.866], [-4.618, -2.664, 7.934], [-4.606, 2.672, 9.717], [-3.094, 0.002, 9.734], [-3.05, 5.323, 9.751], [-1.545, 2.639, 9.728], [-6.17, 0.029, 9.754], [-1.56, 7.969, 9.783], [-4.621, -2.663, 9.92], [-1.516, 4.395, 10.394], [-3.092, 1.774, 10.388], [-1.587, -0.905, 10.41], [-6.128, 1.816, 10.414], [-4.555, 4.418, 10.438], [-4.637, -0.817, 10.451], [-6.212, -3.591, 10.474], [-1.169, 3.807, 12.67], [-5.031, -0.18, 12.712], [-5.814, 2.488, 12.692], [-2.357, -0.926, 12.693], [-3.818, 4.366, 12.689], [-0.481, 1.093, 12.766], [-3.093, 1.765, 12.744], [-4.636, -2.665, 12.953], [-1.587, 6.196, 13.095], [-4.052, -1.238, 15.041], [-5.185, 4.14, 15.025], [-4.592, 1.48, 15.046], [-2.58, 3.267, 15.059], [-6.627, -0.269, 15.096], [-2.057, 0.636, 15.063], [-7.186, 2.326, 15.108], [-6.184, -2.946, 15.119], [-3.105, 5.91, 15.103], [-3.095, -2.354, 17.258], [-6.202, 1.179, 17.357], [-1.553, 2.066, 17.279], [-4.129, 2.92, 17.281], [-5.656, -1.519, 17.33], [-1.036, -0.622, 17.315], [-3.637, 0.323, 17.266], [-5.141, -4.116, 17.31], [-2.081, 4.762, 17.287], [-4.602, -2.612, 19.539], [-1.533, 6.208, 19.569], [-3.048, 1.782, 19.476], [-5.585, 2.654, 19.561], [-1.057, 3.507, 19.546], [-2.545, -0.85, 19.545], [-5.149, 0.051, 19.518], [-0.475, 0.938, 19.546], [-3.626, 4.531, 19.484]]}}, {"contact_face": "(001)", "contact_strains_percent": [-2.1, -5.5], "area_angstrom2": 57.4, "formula": "C56Pt43Si64V18", "electron_barrier_eV": 1.87, "hole_barrier_eV": 1.26, "interface_energy_J_per_m2": 0.8, "rough_electron_barrier_at_the_opposite_face_eV": 0.92, "k_mesh": [6, 4, 1], "largest_force_eV_per_angstrom": 0.083, "relaxation_settled": true, "thickest_mixed_layer_angstrom": 0.0, "contact_atoms": 61, "contact_atoms_over_3.6_angstrom_from_the_semiconductors": 46, "structure_from_the_learned_potential": {"lattice_angstrom": [[0.0, 5.327, 0.0], [-10.765, -2.664, 0.0], [1.367, 0.365, 38.048]], "species": ["V", "V", "V", "V", "V", "V", "Pt", "Pt", "Pt", "Pt", "Pt", "Pt", "Pt", "Pt", "Pt", "Pt", "Pt", "Pt", "Pt", "Si", "Si", "Si", "Si", "Si", "Si", "Si", "C", "C", "C", "C", "C", "C", "C", "Si", "Si", "Si", "Si", "Si", "Si", "Si", "C", "C", "C", "C", "C", "C", "C", "Si", "Si", "Si", "Si", "Si", "Si", "Si", "C", "C", "C", "C", "C", "C", "C", "Si", "Si", "Si", "Si", "Si", "Si", "Si", "C", "C", "C", "C", "C", "C", "C", "Si", "Si", "Si", "Si", "Si", "Si", "Si", "C", "C", "C", "C", "C", "C", "C", "Si", "Si", "Si", "Si", "Si", "Si", "Si", "C", "C", "C", "C", "C", "C", "C", "Si", "Si", "Si", "Si", "Si", "Si", "Si", "C", "C", "C", "C", "C", "C", "C", "Si", "Si", "Si", "Si", "Si", "Si", "Si", "C", "C", "C", "C", "C", "C", "C", "Si", "Si", "Si", "Si", "Si", "Si", "Si", "Si", "Pt", "Pt", "Pt", "Pt", "Pt", "Pt", "V", "V", "V", "V", "V", "V", "Pt", "Pt", "Pt", "Pt", "Pt", "Pt", "Pt", "Pt", "Pt", "Pt", "Pt", "Pt", "V", "V", "V", "V", "V", "V", "Pt", "Pt", "Pt", "Pt", "Pt", "Pt", "Pt", "Pt", "Pt", "Pt", "Pt", "Pt"], "cartesian_positions_angstrom": [[-4.888, 0.0, -15.045], [-8.44, 0.018, -14.203], [-1.228, 0.001, -15.004], [-1.235, 2.69, -14.977], [-8.42, 2.695, -14.223], [-4.879, 2.699, -15.021], [-6.333, 1.362, -13.429], [-3.072, 3.994, -13.584], [-10.553, -1.307, -13.365], [-3.065, 1.332, -13.548], [-10.53, 1.347, -13.246], [-6.349, -1.313, -13.274], [-4.517, 2.582, -11.383], [-8.027, 2.478, -11.368], [-1.557, 2.687, -11.322], [-0.083, 0.281, -11.004], [-6.093, 0.302, -11.034], [-8.857, -0.191, -11.367], [-3.155, -0.184, -11.077], [-3.035, 1.704, -9.826], [-9.481, 1.559, -9.753], [-6.226, 2.143, -9.711], [-10.64, -0.527, -9.717], [-7.426, -1.102, -9.744], [-4.816, -1.062, -9.719], [-1.454, 4.373, -9.709], [-3.068, 1.769, -7.939], [-9.233, 1.774, -7.878], [-10.769, -0.866, -7.852], [-1.537, 4.421, -7.853], [-6.151, 1.792, -7.859], [-7.688, -0.898, -7.879], [-4.62, -0.914, -7.859], [-7.691, 0.888, -7.269], [-4.618, 0.881, -7.279], [-1.531, 0.885, -7.257], [-10.754, 0.891, -7.192], [-9.229, -1.776, -7.264], [-3.08, 3.537, -7.25], [-6.159, 3.549, -7.192], [-1.535, 0.887, -5.363], [-9.228, -1.778, -5.368], [-10.767, 0.891, -5.321], [-6.156, 3.556, -5.325], [-7.696, 0.89, -5.368], [-3.073, 3.542, -5.364], [-4.601, 0.887, -5.377], [-10.762, -0.891, -4.717], [-7.698, -0.885, -4.715], [-9.228, 1.781, -4.714], [-4.609, -0.889, -4.719], [-6.148, 1.771, -4.722], [-1.541, 4.44, -4.715], [-3.07, 1.772, -4.721], [-10.765, -0.888, -2.836], [-7.69, -0.888, -2.836], [-9.227, 1.776, -2.836], [-4.614, -0.888, -2.836], [-6.152, 1.776, -2.836], [-1.538, 4.44, -2.836], [-3.076, 1.776, -2.836], [-9.227, 0.0, -2.205], [-6.152, 0.0, -2.205], [-7.69, 2.664, -2.205], [-3.076, 0.0, -2.205], [-4.614, 2.664, -2.205], [0.0, 0.0, -2.205], [-1.538, 2.664, -2.205], [-9.227, 0.0, -0.312], [-6.152, 0.0, -0.312], [-7.69, 2.664, -0.312], [-3.076, 0.0, -0.312], [-4.614, 2.664, -0.312], [0.0, 0.0, -0.312], [-1.538, 2.664, -0.312], [-10.765, -0.888, 0.312], [-7.69, -0.888, 0.312], [-9.227, 1.776, 0.312], [-4.614, -0.888, 0.312], [-6.152, 1.776, 0.312], [-1.538, 4.44, 0.312], [-3.076, 1.776, 0.312], [-10.765, -0.888, 2.199], [-7.69, -0.888, 2.199], [-9.227, 1.776, 2.199], [-4.614, -0.888, 2.199], [-6.152, 1.776, 2.199], [-1.538, 4.44, 2.199], [-3.076, 1.776, 2.199], [-1.538, 0.888, 2.83], [-9.227, -1.776, 2.83], [-10.765, 0.888, 2.83], [-6.152, 3.552, 2.83], [-7.69, 0.888, 2.83], [-3.076, 3.552, 2.83], [-4.614, 0.888, 2.83], [-1.542, 0.896, 4.72], [-9.234, -1.775, 4.717], [-10.771, 0.888, 4.724], [-6.157, 3.556, 4.724], [-7.689, 0.888, 4.735], [-3.07, 3.538, 4.728], [-4.62, 0.874, 4.731], [-10.765, -0.888, 5.351], [-7.697, -0.896, 5.35], [-9.232, 1.783, 5.352], [-4.613, -0.904, 5.35], [-6.151, 1.784, 5.355], [-1.542, 4.45, 5.347], [-3.087, 1.765, 5.354], [-10.764, -0.907, 7.232], [-9.214, 1.768, 7.238], [-1.536, 4.438, 7.23], [-3.088, 1.753, 7.236], [-7.693, -0.916, 7.235], [-4.614, -0.904, 7.246], [-6.143, 1.753, 7.252], [-9.217, -0.004, 7.849], [-1.546, 2.659, 7.817], [-10.754, 2.642, 7.871], [-6.167, -0.027, 7.882], [-4.607, 2.648, 7.891], [-7.682, 2.644, 7.902], [-3.079, -0.02, 7.885], [-1.559, 2.677, 9.663], [-9.198, 0.027, 9.72], [-10.754, 2.662, 9.783], [-6.176, -0.021, 9.776], [-4.576, 2.651, 9.799], [-7.655, 2.654, 9.82], [-3.11, -0.031, 9.788], [-10.775, -0.852, 10.214], [-9.207, 1.779, 10.473], [-1.546, 4.426, 10.396], [-7.716, -0.905, 10.474], [-3.018, 1.747, 10.417], [-6.11, 1.752, 10.436], [-4.66, -0.908, 10.463], [-10.575, -0.285, 12.444], [-2.102, 1.651, 12.61], [-8.389, -1.05, 12.822], [-5.597, -0.973, 12.69], [-5.683, 1.698, 12.803], [-1.525, 4.327, 12.769], [-9.187, 1.652, 12.897], [-3.707, 3.139, 13.846], [-3.724, 0.259, 13.844], [-7.105, 0.398, 14.554], [-7.08, 2.98, 14.59], [-10.843, -2.123, 14.42], [-10.915, 0.383, 14.712], [-2.172, 1.723, 15.493], [-8.988, -0.941, 15.746], [-5.052, 1.698, 15.618], [-2.122, 4.408, 15.5], [-5.105, -0.963, 15.697], [-9.033, 1.735, 15.741], [-3.387, 3.054, 17.627], [-7.028, 3.048, 17.243], [-11.019, -2.267, 17.324], [-3.388, 0.392, 17.628], [-7.032, 0.395, 17.236], [-11.016, 0.391, 17.381], [-5.362, -0.943, 18.801], [-8.99, -0.948, 18.449], [-1.691, 1.714, 19.118], [-5.358, 1.72, 18.814], [-9.002, 1.726, 18.455], [-1.689, 4.391, 19.102], [-3.694, 3.053, 20.354], [-7.325, 3.054, 19.984], [-10.399, -2.275, 20.224], [-3.695, 0.387, 20.354], [-7.324, 0.391, 19.979], [-10.396, 0.387, 20.228], [-5.63, -0.941, 21.99], [-8.552, -0.935, 22.088], [-1.647, 1.715, 21.723], [-5.637, 1.727, 21.96], [-8.552, 1.722, 22.117], [-1.643, 4.377, 21.699]]}, "structure_relaxed_in_r2scan": {"lattice_angstrom": [[0.0, 5.327, 0.0], [-10.765, -2.664, 0.0], [1.339, 0.35, 38.001]], "species": ["V", "V", "V", "V", "V", "V", "Pt", "Pt", "Pt", "Pt", "Pt", "Pt", "Pt", "Pt", "Pt", "Pt", "Pt", "Pt", "Pt", "Si", "Si", "Si", "Si", "Si", "Si", "Si", "C", "C", "C", "C", "C", "C", "C", "Si", "Si", "Si", "Si", "Si", "Si", "Si", "C", "C", "C", "C", "C", "C", "C", "Si", "Si", "Si", "Si", "Si", "Si", "Si", "C", "C", "C", "C", "C", "C", "C", "Si", "Si", "Si", "Si", "Si", "Si", "Si", "C", "C", "C", "C", "C", "C", "C", "Si", "Si", "Si", "Si", "Si", "Si", "Si", "C", "C", "C", "C", "C", "C", "C", "Si", "Si", "Si", "Si", "Si", "Si", "Si", "C", "C", "C", "C", "C", "C", "C", "Si", "Si", "Si", "Si", "Si", "Si", "Si", "C", "C", "C", "C", "C", "C", "C", "Si", "Si", "Si", "Si", "Si", "Si", "Si", "C", "C", "C", "C", "C", "C", "C", "Si", "Si", "Si", "Si", "Si", "Si", "Si", "Si", "Pt", "Pt", "Pt", "Pt", "Pt", "Pt", "V", "V", "V", "V", "V", "V", "Pt", "Pt", "Pt", "Pt", "Pt", "Pt", "Pt", "Pt", "Pt", "Pt", "Pt", "Pt", "V", "V", "V", "V", "V", "V", "Pt", "Pt", "Pt", "Pt", "Pt", "Pt", "Pt", "Pt", "Pt", "Pt", "Pt", "Pt"], "cartesian_positions_angstrom": [[-4.893, 0.024, -15.049], [-8.464, 0.033, -14.183], [-1.222, 0.031, -15.049], [-1.238, 2.715, -14.97], [-8.429, 2.705, -14.189], [-4.883, 2.718, -14.987], [-6.347, 1.362, -13.4], [-3.064, 4.033, -13.597], [-10.56, -1.296, -13.356], [-3.069, 1.375, -13.552], [-10.538, 1.357, -13.236], [-6.358, -1.313, -13.272], [-4.535, 2.587, -11.354], [-7.987, 2.532, -11.371], [-1.603, 2.616, -11.339], [-0.046, 0.277, -11.016], [-6.104, 0.276, -11.041], [-8.909, -0.132, -11.37], [-3.094, -0.238, -11.073], [-3.068, 1.67, -9.828], [-9.453, 1.582, -9.749], [-6.22, 2.123, -9.712], [-10.687, -0.534, -9.703], [-7.453, -1.08, -9.751], [-4.788, -1.036, -9.717], [-1.388, 4.318, -9.711], [-3.075, 1.769, -7.941], [-9.227, 1.77, -7.879], [-10.76, -0.867, -7.848], [-1.53, 4.419, -7.853], [-6.156, 1.793, -7.854], [-7.687, -0.896, -7.882], [-4.623, -0.911, -7.857], [-7.69, 0.884, -7.258], [-4.62, 0.88, -7.271], [-1.531, 0.884, -7.267], [-10.756, 0.889, -7.19], [-9.225, -1.778, -7.258], [-3.076, 3.541, -7.252], [-6.16, 3.55, -7.192], [-1.542, 0.888, -5.366], [-9.226, -1.778, -5.358], [-10.762, 0.893, -5.321], [-6.154, 3.554, -5.322], [-7.69, 0.885, -5.358], [-3.076, 3.543, -5.359], [-4.609, 0.888, -5.369], [-10.765, -0.891, -4.722], [-7.694, -0.886, -4.717], [-9.222, 1.778, -4.717], [-4.61, -0.887, -4.721], [-6.151, 1.771, -4.722], [-1.542, 4.44, -4.72], [-3.076, 1.773, -4.725], [-10.765, -0.888, -2.836], [-7.69, -0.888, -2.836], [-9.227, 1.776, -2.836], [-4.614, -0.888, -2.836], [-6.152, 1.776, -2.836], [-1.538, 4.44, -2.836], [-3.076, 1.776, -2.836], [-9.227, 0.0, -2.205], [-6.152, 0.0, -2.205], [-7.69, 2.664, -2.205], [-3.076, 0.0, -2.205], [-4.614, 2.664, -2.205], [0.0, 0.0, -2.205], [-1.538, 2.664, -2.205], [-9.227, 0.0, -0.312], [-6.152, 0.0, -0.312], [-7.69, 2.664, -0.312], [-3.076, 0.0, -0.312], [-4.614, 2.664, -0.312], [0.0, 0.0, -0.312], [-1.538, 2.664, -0.312], [-10.765, -0.888, 0.312], [-7.69, -0.888, 0.312], [-9.227, 1.776, 0.312], [-4.614, -0.888, 0.312], [-6.152, 1.776, 0.312], [-1.538, 4.44, 0.312], [-3.076, 1.776, 0.312], [-10.765, -0.888, 2.199], [-7.69, -0.888, 2.199], [-9.227, 1.776, 2.199], [-4.614, -0.888, 2.199], [-6.152, 1.776, 2.199], [-1.538, 4.44, 2.199], [-3.076, 1.776, 2.199], [-1.538, 0.888, 2.83], [-9.227, -1.776, 2.83], [-10.765, 0.888, 2.83], [-6.152, 3.552, 2.83], [-7.69, 0.888, 2.83], [-3.076, 3.552, 2.83], [-4.614, 0.888, 2.83], [-1.536, 0.892, 4.715], [-9.224, -1.774, 4.715], [-10.762, 0.892, 4.722], [-6.148, 3.548, 4.723], [-7.686, 0.887, 4.726], [-3.076, 3.551, 4.724], [-4.617, 0.885, 4.723], [-10.761, -0.888, 5.343], [-7.685, -0.892, 5.351], [-9.222, 1.782, 5.348], [-4.615, -0.89, 5.359], [-6.149, 1.776, 5.362], [-1.538, 4.448, 5.345], [-3.079, 1.771, 5.348], [-10.758, -0.887, 7.224], [-9.219, 1.787, 7.232], [-1.539, 4.455, 7.226], [-3.08, 1.766, 7.229], [-7.683, -0.897, 7.236], [-4.619, -0.895, 7.25], [-6.145, 1.775, 7.256], [-9.212, 0.012, 7.845], [-1.543, 2.673, 7.82], [-10.758, 2.661, 7.871], [-6.16, -0.004, 7.886], [-4.6, 2.658, 7.894], [-7.681, 2.66, 7.897], [-3.088, -0.007, 7.888], [-1.539, 2.688, 9.674], [-9.209, 0.024, 9.718], [-10.754, 2.662, 9.786], [-6.18, -0.007, 9.781], [-4.578, 2.648, 9.806], [-7.669, 2.656, 9.813], [-3.104, -0.019, 9.797], [-10.773, -0.859, 10.252], [-9.209, 1.775, 10.474], [-1.545, 4.436, 10.413], [-7.717, -0.896, 10.447], [-3.011, 1.76, 10.413], [-6.119, 1.76, 10.447], [-4.666, -0.906, 10.46], [-10.519, -0.305, 12.478], [-2.057, 1.63, 12.582], [-8.321, -1.052, 12.78], [-5.498, -0.965, 12.722], [-5.709, 1.706, 12.809], [-1.54, 4.314, 12.796], [-9.124, 1.657, 12.922], [-3.668, 3.09, 13.817], [-3.669, 0.316, 13.842], [-7.12, 0.394, 14.525], [-7.086, 2.989, 14.586], [-10.846, -2.163, 14.443], [-10.911, 0.372, 14.713], [-2.137, 1.724, 15.523], [-8.994, -0.95, 15.748], [-5.074, 1.699, 15.591], [-2.109, 4.403, 15.513], [-5.106, -0.965, 15.627], [-9.024, 1.724, 15.754], [-3.465, 3.053, 17.592], [-7.034, 3.048, 17.232], [-10.983, -2.281, 17.337], [-3.461, 0.388, 17.593], [-7.035, 0.39, 17.215], [-10.978, 0.38, 17.388], [-5.38, -0.941, 18.788], [-8.971, -0.949, 18.457], [-1.744, 1.721, 19.073], [-5.378, 1.716, 18.814], [-8.977, 1.723, 18.467], [-1.742, 4.38, 19.051], [-3.723, 3.053, 20.334], [-7.299, 3.045, 19.975], [-10.464, -2.272, 20.165], [-3.724, 0.388, 20.326], [-7.299, 0.382, 19.966], [-10.453, 0.389, 20.188], [-5.651, -0.948, 21.979], [-8.595, -0.946, 22.038], [-1.687, 1.722, 21.677], [-5.656, 1.719, 21.943], [-8.598, 1.715, 22.07], [-1.68, 4.384, 21.649]]}}], "notes_on_the_results": {"notes": ["the search could add or remove atoms at the chemical potentials given, as if from a reservoir, and the interface energy includes what that gained; had the two crystals been their only source, with pure elements left over, the same cells would give 1.95 J/m², or less if those elements reacted in turn"]}, "run_times": ["structure search with the learned potential PET-MAD, 6 runs (138 to 184 atoms): 827 to 1,540 s each on 16 vCPUs (AMD EPYC).", "r²SCAN relaxation in our DFT code, 4 runs (138 to 184 atoms): 150 to 373 s each on 16 vCPUs (AMD EPYC).", "r²SCAN single point in our DFT code (183 atoms): 756 s on 16 vCPUs (AMD EPYC).", "r²SCAN single point in our DFT code, 3 runs (138 to 184 atoms): 143 to 320 s each on 16 vCPUs (AMD EPYC, Intel Xeon)."]}